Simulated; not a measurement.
{"formula": "ZrTiSn", "space_group": "P4/nmm", "property": "Mössbauer parameters", "of": {"nucleus": "119Sn"}, "method": {"name": "r²SCAN", "program": "dft", "known_error": "In our tests its isomer shifts missed 27 measured ones by 0.12 mm/s on average, and its splittings were typically a quarter off, and too large for tin(II)."}, "notes": ["The parameters are for atoms at rest. Velocities are for the γ ray of 23.87 keV. The splitting has the sign of eQVzz, for the excited level's tabulated quadrupole moment Q of −132 mb (Stone, IAEA, INDC(NDS)-0833, 2021).", "The hyperfine field rests on the calculated magnetic order, leaves out its orbital and dipolar parts, and isn't given as a value. At Sb in Pd₂MnSb it was 15% too large (Phys. Rev. C 13, OSTI 7362589).", "The isomer shift is against CaSnO₃ or SnO₂, from the density at the nucleus by a straight line that is fitted to the measured shifts of 27 sites. How well it ranks similar crystals hasn't been tested.", "Spin–orbit coupling is left out, which can move the gradients at and beside Sn. In our tests it moved some heavy elements' by next to nothing, and Bi's in Bi₂Se₃ by over half.", "The gradients are those of the magnetic state, whose order, uneven filling of the orbitals or slight distortion can give a site a gradient or an asymmetry that the structure's symmetry forbids.", "The remaining notes are on the crystal's structure and ground state.", "r²SCAN can give a metal moments that are too large, or that the real one lacks, and can choose the wrong order."], "caution": "The crystal's structure or ground state is in some doubt; see the notes after the results.", "values": {"sites": {"Sn": {"isomer_shift_mm_per_s": 1.66, "quadrupole_splitting_mm_per_s": 0.19, "Vzz_1e21_V_per_m2": -2.29, "asymmetry": 0, "Vzz_axis": "along c (towards a neighbouring Zr)", "contact_hyperfine_field_T": null}}}, "structure": {"origin_choice": 2, "cell": {"a": 4.033, "c": 7.787}, "sites": [["Zr", "2c", 0.25, 0.25, 0.358], ["Ti", "2a", 0.75, 0.25, 0], ["Sn", "2c", 0.25, 0.25, 0.7383]], "relaxed_in": "r²SCAN", "starting_structure": "a calculated one from the Alexandria database"}, "ground_state": {"method": "r²SCAN", "program": "dft", "energy_above_hull_meV_per_atom": 0, "magnetic_order": "ferromagnetic", "kind_of_order_is_decided_in_this_method": false}, "notes_on_the_results": {"notes": ["At Sn the calculation gives a contact hyperfine field of −11.6 T, counted as positive along the crystal's net spin moment.", "By Löwdin's projections, Sn's valence shell holds 1.34 s and 3.35 p electrons, of which the p orbital along the axis of Vzz holds 1.16 electrons, and the two across it 1.09 each on average. These counts move charge from anions to cations, so they compare only between sites with like neighbours, and to about 0.03 electron. In our tests an imbalance of under 0.2 electron followed the gradient poorly. In a few test crystals an s electron was worth about +3.6 mm/s of shift, and a p electron −0.4.", "The remaining notes are on the crystal's structure and ground state.", "Learned potentials relaxed some other structures of this formula and put them higher, and DFT didn't calculate them, so one may still be lower.", "The magnetic order is undecided, since the lowest states are too close to rank with confidence.", "A non-collinear magnetic order, of which none was calculated, is likely to be lower."]}, "run_times": {"this_property": ["r²SCAN single point with electric field gradients, 2 runs (6 atoms, spin-polarised): 23 s (1,440 k-points) and 46 s (3,150 k-points) on 16 vCPUs.", "r²SCAN single point (6 atoms, 864 k-points, spin-polarised): 2.0 min on 4 vCPUs (Intel Xeon).", "Together these used 27 vCPU-minutes."]}}